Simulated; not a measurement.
{"title": "On bare monoclinic ZrO₂(-111), CF₄ hands one F to one Zr atom, while the rest of it bonds to an O atom", "sort": "barrier of a ligand's transfer to an oxide", "process": "A model of a step in thermal atomic layer etching. Materials and reagents are varied systematically, so this pair needn't be a known or workable etch.", "equation": "O* + CF₄ → O–CF₃* + F*", "notation": "A star marks what is bound to the surface. Each gas is the one written molecule, though some would condense or form dimers, as those of Al and Ga do strongly.", "surface": "bare monoclinic ZrO₂(-111). The reacting atom is one of the top Zr atoms, chosen for its low coordination. It starts with 6 O as neighbours. Only paths that hand the ligand to that atom were searched.", "series": [{"series": "On oxides, CF₄ hands one F to a metal atom, while the rest of it bonds to an O atom", "what_changes": "the surface", "here": "bare monoclinic ZrO₂(-111)"}, {"series": "On bare monoclinic ZrO₂(-111), a reagent hands one F to one Zr atom, while the rest of it bonds to an O atom", "what_changes": "the reagent", "here": "CF₄"}, {"series": "On bare monoclinic ZrO₂(-111), MF₄ hands one F to one Zr atom, while the rest of it bonds to an O atom", "what_changes": "the central atom M", "here": "C"}], "method": {"slab": "The slab was cut from the bulk crystal, with 3 trilayers, of which the lowest is held. Its back is bare and relaxed. For this record DFT relaxed all but the 36 held atoms of the slab's 108 (Zr₃₆O₇₂), in a periodic cell of 11.97 by 12.18 Å at 114° (1.33 nm²) that is 25 Å high.", "dft": "Plane-wave PAW DFT, with a cutoff of 570 eV (around which the plane waves fade out), the Γ point alone, Gaussian smearing of 0.02 eV and a dipole correction. Each gas is one molecule in a box, at the same cutoff. Structures were converged on r²SCAN+rVV10's own forces, to 0.03 eV/Å unless a doubt says otherwise, by our optimiser, in which a learned potential only chooses the next point. Each energy is then a single point with a search for lower electronic states, magnetic ones included. The values in HSE06-D3(BJ), rev-vdW-DF2, RPBE and ωB97M-V are such single points on r²SCAN+rVV10's structures, and not those methods' own minima or saddles. RPBE has no dispersion term, so can put a state that dispersion binds, as it does a large adsorbed molecule, far too high.", "search": "Paths were searched with the potential PET-MAD (PET-MAD-S 1.6, learned from r²SCAN without spin), with D3(BJ) added. From 32 choices of reacting atoms it relaxed 272 poses with the bonds half made, tried to climb from 32 of them to saddles, and drove the bonds from 20 other starts, and found 14 paths, repeats included. The choices were of these sorts: C goes to a bridging O of the same Zr atom; C goes to a bridging O that isn't bonded to that Zr atom. 2 of the lowest paths were then tried in DFT. The record gives one that runs downhill from the gas if there is one, and otherwise the lowest, preferring those without side reactions. Each saddle has a negative curvature in DFT, and was followed down on both sides. A lower path, or another reaction altogether, may exist. Any barrier between the gas and the path's start wasn't searched for in DFT. DFT relaxed the adsorbed complex from a given start, which came from a separate calculation of this gas's adsorption anywhere on this face.", "zero_point_terms": "They are harmonic, from the vibrations of 13 atoms at and around the reacting bonds, with all the others held.", "warnings": "The optimiser's points go through the program's interface for dynamics, which can warn of a trajectory's energy whenever the search jumps to an unrelated structure. A real change of electronic state at a given structure shows against its single point, and is then listed as a doubt."}, "known_errors": ["This sort of step hasn't been checked against measurements on surfaces.", "A search with twice the effort and another seed led DFT to a highest saddle or a product over 0.1 eV lower in 8 of 28 repeated cases (by up to 1.19 eV), and to another sort of outcome in 3. On bare oxides alone, it found a lower one in 4 of 7. A finer k-mesh changed 14 cases' energies by 0.003 eV on average (0.4% of their mean size), and by at most 0.01.", "Molecules and crystals passed our check of the changes between like cases, against measured or tabulated enthalpies, which include the vibrations that these energies lack. r²SCAN+rVV10's mean errors, with their shares of the enthalpies' mean size, were 0.17 eV (5%) for 19 sublimations of halides, 0.10 eV (9%) for 13 gaseous dimers and adducts, 0.31 eV (33%) for 9 gas reactions that each exchange two to four F for Cl (half of it from InF₃ alone) and 0.33 eV (35%) for 4 reactions that form gaseous acetylacetonates. In the first two groups its values mostly lie above the enthalpies. On r²SCAN+rVV10's structures the four shares were 4, 8, 50 and 52% in HSE06-D3(BJ); 11, 10, 39 and 46% in rev-vdW-DF2; 43, 42, 41 and 53% in RPBE; 4, 5, 35 and 24% in ωB97M-V.", "Energies are electronic ones, extrapolated to no smearing, with no zero-point, thermal or entropy terms and no spin–orbit coupling. They hold for this slab and coverage, and the slab's size wasn't varied for this case.", "Products in which the halogen has also taken the site of one of the surface's O weren't sought, so the series leave out the few that turned up. "], "reacting_bonds": {"site_and_mechanism": "C goes to a bridging O of the same Zr atom", "bonds_to_form": ["F113–Zr99", "C109–O106"], "bonds_to_break": ["C109–F113"], "bonds_free_to_break_or_stay": ["O106–Zr99"]}, "outcome": "One saddle was found on the path.", "values": [{"quantity": "barrier", "definition": "The energy of the saddle less that of the adsorbed complex. The path itself starts 0.12 eV above the latter, and no barrier between those two was calculated.", "eV": {"r²SCAN+rVV10": 2.1, "HSE06-D3(BJ)": 2.34, "rev-vdW-DF2": 1.92, "RPBE": 2.07, "ωB97M-V": 2.35}, "agreement": "The slab's 4 methods with dispersion span 0.43 eV, or 20% of r²SCAN+rVV10's value.", "zero_point_term_to_add_eV": {"r²SCAN+rVV10": -0.05}}, {"quantity": "saddle's energy from the gas", "definition": "The energy of the saddle less that of the reactants apart. It's negative where the saddle lies below the gas's level.", "eV": {"r²SCAN+rVV10": 1.69, "HSE06-D3(BJ)": 2.06, "rev-vdW-DF2": 1.66, "RPBE": 2.33, "ωB97M-V": 1.94}, "agreement": "The slab's 4 methods with dispersion agree on the sign, and span 0.40 eV, or 24% of r²SCAN+rVV10's value. RPBE, without dispersion, has the same sign as r²SCAN+rVV10.", "zero_point_term_to_add_eV": {"r²SCAN+rVV10": -0.03}}, {"quantity": "reverse barrier", "definition": "The energy of the saddle less that of the path's end.", "eV": {"r²SCAN+rVV10": 3.85, "HSE06-D3(BJ)": 4.12, "rev-vdW-DF2": 3.55, "RPBE": 3.41, "ωB97M-V": 4.16}, "agreement": "The slab's 4 methods with dispersion span 0.61 eV, or 16% of r²SCAN+rVV10's value.", "zero_point_term_to_add_eV": {"r²SCAN+rVV10": -0.05}}, {"quantity": "largest rise", "definition": "Each method's own largest rise from one state to a later one, between the reactants and the products, among the states that it calculated. In r²SCAN+rVV10 it's from the adsorbed complex to the saddle.", "eV": {"r²SCAN+rVV10": 2.1, "HSE06-D3(BJ)": 2.34, "rev-vdW-DF2": 1.92, "RPBE": 2.33, "ωB97M-V": 2.35}, "agreement": "The slab's 4 methods with dispersion span 0.43 eV, or 20% of r²SCAN+rVV10's value.", "zero_point_term_to_add_eV": {"r²SCAN+rVV10": -0.05}}, {"quantity": "adsorption energy", "definition": "The energy of the adsorbed complex less that of the reactants apart. It's negative where the gas binds, before it reacts.", "eV": {"r²SCAN+rVV10": -0.42, "HSE06-D3(BJ)": -0.29, "rev-vdW-DF2": -0.26, "RPBE": 0.27, "ωB97M-V": -0.41}, "agreement": "The slab's 4 methods with dispersion agree on the sign, and span 0.16 eV, or 38% of r²SCAN+rVV10's value. RPBE, without dispersion, has the opposite sign to r²SCAN+rVV10.", "zero_point_term_to_add_eV": {"r²SCAN+rVV10": 0.02}}, {"quantity": "reaction energy", "definition": "The energy of the path's end less that of the reactants apart. It's negative where the step releases energy. The product is the minimum in which this path ends, and may not be the lowest.", "eV": {"r²SCAN+rVV10": -2.17, "HSE06-D3(BJ)": -2.07, "rev-vdW-DF2": -1.88, "RPBE": -1.08, "ωB97M-V": -2.22}, "agreement": "The slab's 4 methods with dispersion agree on the sign, and span 0.34 eV, or 16% of r²SCAN+rVV10's value. RPBE, without dispersion, has the same sign as r²SCAN+rVV10.", "zero_point_term_to_add_eV": {"r²SCAN+rVV10": 0.03}}, {"quantity": "reaction energy to the lowest product found", "definition": "The same equation's energy, to a product that DFT relaxed from a given start, which came from the matching slab of Hf. No path to that product is given. This case's series take this value. Its route or site: C goes to a bridging O of the same Zr atom. In it Zr99 is bonded to O75, O78, O102, O105, O96, O106, F112 and F113; O106 is bonded to C109, Zr82 and Zr99; C109 is bonded to O106, F111, F110 and F112; F113 is bonded to Zr89, Zr99 and Zr84. In that product the ligand is mainly on another metal atom than the reacting one.", "eV": {"r²SCAN+rVV10": -2.65, "HSE06-D3(BJ)": -2.4, "rev-vdW-DF2": -2.33, "RPBE": -1.38, "ωB97M-V": -2.71}, "agreement": "The slab's 4 methods with dispersion agree on the sign, and span 0.38 eV, or 14% of r²SCAN+rVV10's value. RPBE, without dispersion, has the same sign as r²SCAN+rVV10."}], "rate_constants": {"about": "log₁₀ of rates in s⁻¹ over one saddle at one site, by harmonic transition-state theory. Each takes its method's energies, and r²SCAN+rVV10's quantum vibrations of the atoms that the zero-point terms cover, with those under 50 cm⁻¹ raised to that. The spread is that of the methods with dispersion. It isn't the whole error, since tunnelling, other paths, anharmonic motion and the other atoms' entropy are left out. None is given where a barrier is too low for the theory, or from a molecule that the method binds by under 3kT. They haven't been checked against measurements, and aren't rates of growth or etching.", "tables": [{"of": "From the gas over the saddle. It's for a free site and an ideal gas at 1 Torr, and holds while adsorbed molecules mostly desorb again. None is given where they would mostly fill the site.", "rates": [{"celsius": 150, "log10_per_second": {"r²SCAN+rVV10": -18.3, "HSE06-D3(BJ)": -22.7, "rev-vdW-DF2": -18.0, "RPBE": -26.0, "ωB97M-V": -21.3}, "spread_in_decades": 4.7}, {"celsius": 250, "log10_per_second": {"r²SCAN+rVV10": -14.4, "HSE06-D3(BJ)": -17.9, "rev-vdW-DF2": -14.1, "RPBE": -20.6, "ωB97M-V": -16.8}, "spread_in_decades": 3.8}, {"celsius": 350, "log10_per_second": {"r²SCAN+rVV10": -11.7, "HSE06-D3(BJ)": -14.6, "rev-vdW-DF2": -11.5, "RPBE": -16.9, "ωB97M-V": -13.7}, "spread_in_decades": 3.1}]}, {"of": "From the adsorbed complex over the saddle. The molecule can desorb instead, so this doesn't rank gases by how readily they react.", "rates": [{"celsius": 150, "log10_per_second": {"r²SCAN+rVV10": -12.3, "HSE06-D3(BJ)": -15.2, "rev-vdW-DF2": -10.2, "RPBE": null, "ωB97M-V": -15.2}, "spread_in_decades": 5.0}, {"celsius": 250, "log10_per_second": {"r²SCAN+rVV10": -7.6, "HSE06-D3(BJ)": -9.9, "rev-vdW-DF2": -5.9, "RPBE": null, "ωB97M-V": -10.0}, "spread_in_decades": 4.1}, {"celsius": 350, "log10_per_second": {"r²SCAN+rVV10": -4.4, "HSE06-D3(BJ)": -6.3, "rev-vdW-DF2": -3.0, "RPBE": null, "ωB97M-V": -6.4}, "spread_in_decades": 3.4}]}, {"of": "Backwards from the path's end over the saddle.", "rates": [{"celsius": 150, "log10_per_second": {"r²SCAN+rVV10": -32.3, "HSE06-D3(BJ)": -35.5, "rev-vdW-DF2": -28.7, "RPBE": -27.0, "ωB97M-V": -36.0}, "spread_in_decades": 7.3}, {"celsius": 250, "log10_per_second": {"r²SCAN+rVV10": -23.6, "HSE06-D3(BJ)": -26.2, "rev-vdW-DF2": -20.7, "RPBE": -19.3, "ωB97M-V": -26.6}, "spread_in_decades": 5.9}, {"celsius": 350, "log10_per_second": {"r²SCAN+rVV10": -17.7, "HSE06-D3(BJ)": -19.9, "rev-vdW-DF2": -15.2, "RPBE": -14.1, "ωB97M-V": -20.2}, "spread_in_decades": 5.0}]}]}, "states": {"about": "All of these are r²SCAN+rVV10's, unless a key names another method. An atom's number is its place in the cell, and a bonded neighbour is any atom within about 1.3 times the sum of the covalent radii, which at a saddle can be a mere contact. Energies count from the surface before the step, with any arriving gas far away. An imaginary wavenumber is from DFT's curvature along a direction that the optimiser's model gave, so its size is a lower limit. Stiff vibrations are the harmonic ones above 1300 cm⁻¹, of the atoms around the reacting bonds alone. A slab's gap and edges are those of the whole thin slab at its k-points, surface states and underside included, so they aren't the material's own. Where a molecule has no bound empty level, its LUMO is a state of its box. The dipole is the whole cell's, and is positive where its positive end is on top.", "in_order": [{"state": "the surface before the step", "is": "a minimum", "lengths_Å": {"O106–Zr99": 1.98}, "bonded_neighbours_Å": {"Zr99": "O106 1.98, O75 2.00, O96 2.13, O78 2.26, O105 2.27, O102 2.28", "O106": "Zr82 1.98, Zr99 1.98"}, "bader_charges_e": {"Zr99": 2.65, "O106": -1.21}, "gap_eV": {"r²SCAN+rVV10": 4.17, "HSE06-D3(BJ)": 5.26}, "band_edges_from_the_vacuum_eV": {"r²SCAN+rVV10": {"highest_filled": -6.88, "lowest_empty": -2.71}, "HSE06-D3(BJ)": {"highest_filled": -7.57, "lowest_empty": -2.31}}, "dipole_e_Å": 0.0}, {"state": "the arriving gas", "is": "a molecule of CF₄", "lengths_Å": {"C109–F113": 1.32}, "bonded_neighbours_Å": {"C109": "F113 1.32, F112 1.32, F111 1.32, F110 1.32", "F113": "C109 1.32"}, "bader_charges_e": {"C109": 2.66, "F113": -0.66}, "homo_lumo_gap_eV": {"r²SCAN+rVV10": 10.79, "HSE06-D3(BJ)": 11.87}}, {"state": "the adsorbed complex", "is": "a minimum off the path, the lowest that was found with the gas whole, which may lie at another site", "energy_eV": -0.42, "lengths_Å": {"C109–F113": 1.31, "F110–Zr93": 2.67, "F111–Zr88": 2.89}, "bonded_neighbours_Å": {"Zr88": "O96 2.06, O101 2.12, O77 2.12, O67 2.12, O79 2.12, O86 2.16", "Zr93": "O72 2.02, O105 2.09, O86 2.11, O96 2.17, O81 2.24, O100 2.24, F110 2.67", "C109": "F113 1.31, F112 1.31, F111 1.34, F110 1.34", "F110": "C109 1.34, Zr93 2.67", "F111": "C109 1.34", "F113": "C109 1.31"}, "bader_charges_e": {"Zr88": 2.65, "Zr93": 2.66, "C109": 2.66, "F110": -0.68, "F111": -0.68, "F113": -0.67, "sum over the atoms from the gas": -0.02}, "gap_eV": {"r²SCAN+rVV10": 4.17, "HSE06-D3(BJ)": 5.26}, "dipole_e_Å": 0.18, "other_bonds_since_the_reactants": "Zr93–F110 formed"}, {"state": "the path's start", "is": "a minimum", "energy_eV": -0.3, "lengths_Å": {"F113–Zr99": 2.65, "C109–O106": 3.12, "C109–F113": 1.35, "O106–Zr99": 1.98}}, {"state": "the saddle", "is": "a saddle", "energy_eV": 1.69, "lengths_Å": {"F113–Zr99": 2.1, "C109–O106": 2.01, "C109–F113": 1.87, "O106–Zr99": 2.09}, "angles_deg": {"C109–F113–Zr99": 112, "O106–Zr99–F113": 67, "F113–C109–O106": 73, "Zr99–O106–C109": 107}, "imaginary_wavenumber_per_cm": 380, "stiff_vibrations_per_cm": [1314], "bonded_neighbours_Å": {"Zr99": "O75 2.08, O106 2.09, O96 2.11, O78 2.23, O105 2.24, O102 2.32, F113 2.10", "O106": "Zr82 2.01, Zr99 2.09", "C109": "F111 1.30, F110 1.31, F112 1.33", "F113": "Zr99 2.10"}, "bader_charges_e": {"Zr99": 2.72, "O106": -1.13, "C109": 2.38, "F113": -0.63, "sum over the atoms from the gas": -0.2}, "gap_eV": {"r²SCAN+rVV10": 3.16, "HSE06-D3(BJ)": 4.28}, "dipole_e_Å": -0.02}, {"state": "the path's end", "is": "a minimum", "energy_eV": -2.17, "lengths_Å": {"F113–Zr99": 1.93, "C109–O106": 1.32, "C109–F113": 2.88, "O106–Zr99": 2.34}, "bonded_neighbours_Å": {"Zr99": "F113 1.93, O96 2.11, O78 2.17, O75 2.18, O105 2.19, O102 2.32, O106 2.34", "O106": "C109 1.32, Zr82 2.20, Zr99 2.34", "C109": "O106 1.32, F112 1.33, F111 1.36, F110 1.37", "F113": "Zr99 1.93"}, "bader_charges_e": {"Zr99": 2.73, "O106": -1.3, "C109": 2.52, "F113": -0.7, "sum over the atoms from the gas": -0.2}, "gap_eV": {"r²SCAN+rVV10": 4.17, "HSE06-D3(BJ)": 5.26}, "dipole_e_Å": -0.49}]}, "structures": {"about": "Positions in Å of the reacting groups and the atoms that hold them, with the vacuum along +z. The minima and saddles are r²SCAN+rVV10's. The slab is periodic in its plane, so two bonded atoms may be printed a cell apart.", "the path's start": "O75 -0.26 2.79 12.32; O78 -3.07 3.64 12.67; Zr82 1.43 1.84 13.37; O96 0.11 5.24 13.89; Zr99 -1.19 3.55 13.93; O102 -2.41 1.65 14.27; O105 -2.34 5.47 14.35; O106 0.36 2.66 14.81; C109 -1.17 2.94 17.51; F110 0.05 3.41 17.69; F111 -1.14 1.67 17.20; F112 -1.89 3.12 18.61; F113 -1.77 3.64 16.52", "the saddle": "O75 -0.26 2.72 12.36; O78 -3.06 3.64 12.69; Zr82 1.46 1.80 13.32; O96 0.09 5.22 13.84; Zr99 -1.24 3.59 13.98; O102 -2.42 1.61 14.24; O105 -2.36 5.49 14.33; O106 0.43 2.66 14.82; C109 0.14 2.58 16.80; F110 1.42 2.86 16.86; F111 -0.17 1.33 16.69; F112 -0.34 3.02 17.96; F113 -1.29 3.55 16.08", "the path's end": "O75 -0.22 2.71 12.42; O78 -3.05 3.66 12.71; Zr82 1.53 1.74 13.22; O96 0.11 5.17 13.92; Zr99 -1.34 3.63 14.04; O102 -2.40 1.58 14.13; O105 -2.37 5.56 14.27; O106 0.47 2.50 14.99; C109 0.45 1.82 16.12; F110 1.50 0.93 16.19; F111 -0.66 1.04 16.27; F112 0.54 2.59 17.20; F113 -1.85 3.54 15.90"}, "run_times": ["search for a molecule's low forms with the learned potential OrbMol-v2 (5 atoms): 15 s on 8 vCPUs (AMD EPYC).", "search for the step's paths with the learned potential PET-MAD and D3(BJ) (113 atoms): 7,345 s on 16 vCPUs (AMD EPYC).", "r²SCAN+rVV10 relaxation, with the learned potential PET-MAD choosing the steps, 12 runs (108 to 113 atoms): 44 to 194 s each on 16 vCPUs (AMD EPYC, AMD EPYC 9755, Intel Xeon, Intel Xeon 6975P-C).", "r²SCAN+rVV10 single point, with a search for lower electronic states, 15 runs (108 to 113 atoms): 79 to 261 s each on 16 vCPUs (AMD EPYC, AMD EPYC 9755, Intel Xeon).", "r²SCAN+rVV10 relaxation of a molecule in the DFT code, with the learned potential PET-MAD choosing the steps (5 atoms): 14 s on 8 vCPUs (AMD EPYC).", "r²SCAN+rVV10 single point of a molecule in the DFT code, with a search for lower electronic states (5 atoms): 13 s on 8 vCPUs (AMD EPYC).", "r²SCAN+rVV10 search for saddles and their ends in the DFT code, with the learned potential PET-MAD choosing the steps (113 atoms): 1,194 s on 16 vCPUs (Intel Xeon).", "search for the lowest product with the learned potential PET-MAD and D3(BJ) (113 atoms): 433 s on 16 vCPUs (AMD EPYC).", "rev-vdW-DF2 single point, with a search for lower electronic states, 2 runs (108 to 113 atoms): 46 to 53 s each on 16 vCPUs (AMD EPYC, Intel Xeon).", "RPBE single point, with a search for lower electronic states, 2 runs (108 to 113 atoms): 37 to 54 s each on 16 vCPUs (AMD EPYC).", "HSE06-D3(BJ) single point, with a search for lower electronic states (113 atoms): 19 s on one H100.", "ωB97M-V single point, with a search for lower electronic states (113 atoms): 47 s on one H100.", "rev-vdW-DF2 single point of a molecule in the DFT code, with a search for lower electronic states (5 atoms): 12 s on 8 vCPUs (AMD EPYC).", "RPBE single point of a molecule in the DFT code, with a search for lower electronic states (5 atoms): 7 s on 8 vCPUs (AMD EPYC).", "HSE06-D3(BJ) single point of a molecule in the DFT code, with a search for lower electronic states (5 atoms): 15 s on 8 vCPUs (AMD EPYC).", "ωB97M-V single point of a molecule in the DFT code, with a search for lower electronic states (5 atoms): 33 s on 8 vCPUs (AMD EPYC).", "HSE06-D3(BJ) single point, with a search for lower electronic states (108 atoms): 22 s on one H200.", "ωB97M-V single point, with a search for lower electronic states (108 atoms): 36 s on one H200.", "rev-vdW-DF2 single points on 3 structures in the DFT code, with a search for lower electronic states (113 atoms): 194 s on 16 vCPUs (AMD EPYC).", "RPBE single points on 3 structures in the DFT code, with a search for lower electronic states (113 atoms): 99 s on 16 vCPUs (AMD EPYC).", "HSE06-D3(BJ) single points on 3 structures in the DFT code, with a search for lower electronic states (113 atoms): 62 s on one H100.", "ωB97M-V single points on 3 structures in the DFT code, with a search for lower electronic states (113 atoms): 144 s on one H100.", "r²SCAN+rVV10 force constants by finite differences in the DFT code, 5 runs (108 to 113 atoms): 537 to 1,198 s each on 16 vCPUs (AMD EPYC, AMD EPYC 9755, Intel Xeon 6975P-C).", "r²SCAN+rVV10 force constants by finite differences in the DFT code (5 atoms): 62 s on 8 vCPUs (AMD EPYC).", "rev-vdW-DF2 single points on 2 structures in the DFT code, with a search for lower electronic states (113 atoms): 148 s on 16 vCPUs (Intel Xeon 6975P-C).", "RPBE single points on 2 structures in the DFT code, with a search for lower electronic states (113 atoms): 123 s on 16 vCPUs (AMD EPYC 9755).", "HSE06-D3(BJ) single points on 2 structures in the DFT code, with a search for lower electronic states (113 atoms): 46 s on one H100.", "ωB97M-V single points on 2 structures in the DFT code, with a search for lower electronic states (113 atoms): 89 s on one H100."]}